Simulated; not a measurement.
{"formula": "Cr3GeN", "space_group": "P-4m2", "property": "orbital make-up of the electronic states", "method": {"name": "r²SCAN, with Löwdin's projections of the states", "program": "our DFT code", "known_error": "In our tests on 61 crystals, our DFT code and VASP agreed within 0.05 eV on a centre and 1 point on a share nine times in ten, but another choice of orbitals often changes a share by 10 to 60% of itself, and typically moves a centre by 0.1 eV, or by 0.3 for an early metal's d and 0.7 for a metal's p."}, "notes": ["Our DFT code projects the states on free atoms' orbitals, made orthogonal by Löwdin's method, and our own script averages over energy, so counts and shares are approximate.", "A shell's centre is the mean energy of the middle 80% of its filled states, over all its element's atoms, and its marks are the means around their 10% and 90% points. Its count includes its share of the bonds, so a formally empty shell has one too.", "What a shell has below the lowest energy that is counted, as in the 2s bands of N, O and F, is left out, so its count can be short.", "Energies are from the Fermi level, and states are counted down to −12 eV, or −17 for Ge 4s. A shell may have gaps between its marks, so its centre is a mean and needn't be a level. Weight in a distant band can pull a mark far out, and the centre too.", "Densities of states are of both spins, and are converged to about 5%, except beside narrow peaks and in dips. Those at the Fermi level are averaged over about 0.1 eV, so beside a steep edge they take in its tail.", "The rest of the states lies in shells that aren't named, such as most elements' outer s, or in no orbital, as between the atoms. Most metals' empty p shells aren't projected on, so their neighbours' counts and shares take in part of that weight.", "The remaining notes are on the crystal's structure and ground state.", "A non-collinear magnetic order, of which none was calculated, may be lower.", "r²SCAN can give a metal moments that are too large, or that the real one lacks, and can choose the wrong order.", "r²SCAN puts the magnetic metals Cr, Fe and Co too low in energy beside many of their compounds, so this crystal's energy above the hull may be too high."], "caution": "The crystal's structure or ground state is in some doubt; see the notes after the results.", "structure": {"cell": {"a": 3.993, "c": 3.979}, "sites": [["Cr", "1a", 0, 0, 0], ["Cr", "2g", 0, 0.5, 0.4321], ["Ge", "1b", 0.5, 0.5, 0], ["N", "1d", 0, 0, 0.5]], "relaxed_in": "r²SCAN", "starting_structure": "a calculated one from the Alexandria database"}, "values": {"filled_shells": {"Cr 3d": {"electrons_per_atom": 4.9, "centre_eV": -2.59, "lower_mark_eV": -5.9, "upper_mark_eV": -0.8}, "Ge 4s": {"electrons_per_atom": 1.4, "centre_eV": -9.6, "lower_mark_eV": -10.5, "upper_mark_eV": -4.3}, "Ge 4p": {"electrons_per_atom": 3.2, "centre_eV": -3.74, "lower_mark_eV": -6.1, "upper_mark_eV": -1.2}, "N 2p": {"electrons_per_atom": 4.3, "centre_eV": -5.86, "lower_mark_eV": -7.3, "upper_mark_eV": -2.6}}, "states_at_the_fermi_level_per_eV_per_atom": 0.66, "mean_states_per_eV_per_atom_in_ranges_from_the_fermi_level": {"−1.5 to 0 eV": 0.58, "−0.3 to 0 eV": 0.53, "0 to 0.3 eV": 0.63, "0 to 1.5 eV": 0.6}, "shares_at_the_fermi_level_percent": {"Cr 3d": 76, "Ge 4p": 11, "Ge 4s": 4, "N 2p": 3, "the rest": 6}, "states_at_the_fermi_level_per_eV_per_atom_of_its_element": {"Cr 3d": 0.84, "Ge 4s": 0.14, "Ge 4p": 0.35, "N 2p": 0.083}}, "ground_state": {"method": "r²SCAN", "program": "our DFT code", "energy_above_hull_meV_per_atom": 54, "magnetic_order": "antiferromagnetic"}, "notes_on_the_results": {"notes": ["Within 1.5 eV of the Fermi level the density of states, per eV and atom and averaged over about 0.1 eV, is highest (1.06) at the lower end of that range. Within 1.5 eV of the Fermi level it is lowest (0.34) at −0.55 eV.", "The remaining notes are on the crystal's structure and ground state.", "The crystal's relaxation began in space group Pm-3m with 5 atoms in the primitive cell, and didn't keep that symmetry.", "Another structure of this formula, one built by analogy with a form of V₃GeN, in space group Cmcm, lies 37 meV per atom below the crystal.", "Another structure of this formula, a measured one (COD 1534296) in space group P-42_1m, lies 21 meV per atom below the crystal."]}, "run_times": {"this_property": ["Our DFT code, r²SCAN single point with density of states (10 atoms, 405 k-points, 2,601-point k-mesh for the density of states, spin-polarised): 27 s on 16 vCPUs (Intel Xeon)."]}}